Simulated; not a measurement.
{"formula": "CaAg4In2Ga", "space_group": "R-3m", "property": "electric field gradients and quadrupole couplings", "method": {"name": "r²SCAN", "program": "dft", "known_error": "In our tests on 74 crystals, 83 quadrupole couplings of various elements lay typically 10% from the measured ones, and within 25% four times in five, though small ones can be far off."}, "notes": ["The gradients are for atoms at rest. Vzz is the tensor's principal value of largest size. A coupling is the size of eQVzz/h, for the isotope's tabulated quadrupole moment Q (Stone, IAEA, INDC(NDS)-0833, 2021). A site's number counts its element's sites in the structure's order.", "Spin–orbit coupling is left out, which can move the gradients at and beside In. In our tests it moved some heavy elements' by next to nothing, and Bi's in Bi₂Se₃ by over half."], "caution": "Some of these results are doubtful; see the notes after them.", "values": {"sites": {"Ca": {"Vzz_1e21_V_per_m2": -0.03}, "Ag1": {"Vzz_1e21_V_per_m2": 0.69, "asymmetry": 0.0}, "Ag2": {"Vzz_1e21_V_per_m2": 4.9, "asymmetry": 0.0}, "In": {"Vzz_1e21_V_per_m2": 10.9, "asymmetry": 0.0, "isotope": "115In", "quadrupole_coupling_size_MHz": 204, "highest_NQR_line_MHz": 34.1}, "Ga": {"Vzz_1e21_V_per_m2": 1.0, "asymmetry": 0.0, "Vzz_axis": "along c (towards a neighbouring Ag)", "isotope": "69Ga", "quadrupole_coupling_size_MHz": 4.15, "highest_NQR_line_MHz": 2.07}}}, "structure": {"cell": {"a": 4.703, "c": 26.25}, "sites": [["Ca", "3a", 0, 0, 0], ["Ag", "6c", 0, 0, 0.1355], ["Ag", "6c", 0, 0, 0.3987], ["In", "6c", 0, 0, 0.2543], ["Ga", "3b", 0, 0, 0.5]], "relaxed_in": "r²SCAN", "starting_structure": "a calculated one from the Alexandria database"}, "ground_state": {"method": "r²SCAN", "program": "dft", "energy_above_hull_meV_per_atom": 136, "magnetic_order": "none"}, "notes_on_the_results": {"notes": ["At Ga, a coarser mesh of k-points changes the gradient by 6%.", "By Löwdin's projections, Ga's p orbital along the axis of Vzz holds 0.72 electrons, and the two across it 0.82 each on average. These counts move charge from anions to cations, so they compare only between sites with like neighbours, and to about 0.03 electron. In our tests an imbalance of under 0.2 electron followed the gradient poorly.", "At Ca, Ag1, Ag2 and In, a coarser mesh of k-points may change the gradient by up to a quarter, or by 0.04 × 10²¹ V/m² where it is small.", "At Ca the asymmetry comes out as 0.00, and 43Ca's coupling and highest NQR line as 0.034 and 0.007 MHz. Only Vzz is given as a value, and it shows only that the gradient is near zero, since in a metal so small a one may be mostly the k-mesh's noise."]}, "run_times": {"this_property": ["r²SCAN single point with electric field gradients, 2 runs (8 atoms): 9 s (1,323 k-points) and 15 s (2,916 k-points) on 16 vCPUs (AMD EPYC).", "r²SCAN single point (8 atoms, 578 k-points): 28 s on 4 vCPUs (Intel Xeon).", "Together these used 8.3 vCPU-minutes."]}}